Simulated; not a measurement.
{"material": "Ta₃Au on α-Ga₂O₃(11-20)", "family": "contacts to zinc oxide and gallium oxide", "design": {"semiconductor": "alpha-Ga2O3", "face": "(11-20)", "contact": "Ta3Au"}, "name": "Ta₃Au on α-Ga₂O₃(11-20)", "semiconductor": "alpha-Ga2O3", "semiconductor_face": "(11-20)", "contact": "Ta3Au", "contact_structure": "relaxed from COD 1510309", "contact_space_group": "Pm-3n", "spin": "none, so any magnetic order is left out", "terminating_element": null, "segregated_element": null, "method": "Periodic cells of alternating semiconductor and contact, each with two interfaces and its own orientation of the contact, which takes the strain. The learned potential PET-MAD chose each cell's endings and arrangement. Our DFT code then relaxed all but the semiconductor's middle in r²SCAN (PAW, 480 eV). A barrier joins r²SCAN's Fermi level to the bulk's HSE06 band edges through the electrostatic potential in that middle, with spin–orbit coupling in the valence edge. It and the interface energy are means of the cell's two interfaces. The interface energy is against the bulk semiconductor and the strained contact, whose strain energy is the learned potential's, at the chemical potentials given, which are in the middle of any range that is left free, and against the pure element for any added atoms. That with no reservoir has each cell at the potentials that favour it least, of those that the two crystals allow. A relaxation has settled once its forces are under 0.12 eV/Å and the next step promises under 0.03 eV, or once they are under 0.35 eV/Å and two steps have gained under 0.03 eV.", "check_against_measurements": {"summary": "This method failed its comparison with measurements on such contacts. Against published electron barriers of 28 contacts on ZnO and β-Ga₂O₃, it was 0.57 eV off (root mean square), and 0.28 eV too low on average. The difference between two contacts was 0.75 eV off, which is worse than the 0.25 eV of predicting none, as it makes barriers vary with the metal far more than measured ones do. Compounds and interface energies are unchecked. That comparison came before the search was made to favour stoichiometric faces, and a rerun of most of its cases was still worse than predicting none. The calculated gaps of ZnO and β-Ga₂O₃ are only 2.50 and 4.19 eV, against a measured 3.35 (as quoted in Allen's thesis, University of Canterbury, 2008) and 4.88 (as quoted by Mock et al., Physical Review B 96, 245205, 2017), so hole barriers are probably too low. So these values are this method's, and aren't known to be a real contact's.", "properties": {}}, "notes": ["every interface is clean and at 0 K; the search lets the outer 3 to 4 Å of each crystal mix, which for a reactive metal can take up most or all of the contact, as that may be only 11 Å thick", "the search is short and can miss the lowest arrangement, and the barriers have no image lowering or band bending", "the k-mesh is shifted to leave out the zone's centre, so states at a band's very edge aren't sampled; a negative barrier means that the Fermi level lies in the band, and its size is rough", "VASP supplied the band edges' small steps from the k-mesh to the true extrema, and the spin–orbit shift", "in choosing the cells, any more or less O than a stoichiometric face has was priced at whichever end of the semiconductor's range of chemical potentials favours it least"], "caution": "Some of these results are doubtful; see the notes after them.", "electron_barrier_eV": 0.24, "hole_barrier_eV": 4.39, "hse06_band_gap_eV": 4.62, "interface_energy_J_per_m2": -2.02, "interface_energy_with_no_reservoir_J_per_m2": 0.14, "values_are": "means over the cells", "cells_without_a_result": 0, "barrier_standard_error_eV": 0.27, "barrier_standard_error_is": "from the 0.27 eV by which such a contact's cells usually scatter", "chemical_potentials_against_the_elements_eV": {"Ga": -2.59, "O": -1.72, "Ta": -0.04, "Au": -0.12}, "cells": [{"contact_face": "(110)", "contact_strains_percent": [5.3, -4.3], "area_angstrom2": 38.7, "formula": "Au6Ga32O54Ta20", "electron_barrier_eV": 0.24, "hole_barrier_eV": 4.39, "interface_energy_J_per_m2": -2.02, "k_mesh": [6, 4, 1], "largest_force_eV_per_angstrom": 0.041, "relaxation_settled": true, "thickest_mixed_layer_angstrom": 0.0, "contact_atoms": 26, "contact_atoms_over_3.6_angstrom_from_the_semiconductors": 12, "structure_from_the_learned_potential": {"lattice_angstrom": [[5.325, 0.0, 0.0], [0.659, 7.264, 0.0], [-1.123, -0.836, 33.158]], "species": ["Ta", "Ta", "Au", "Au", "Ta", "Ta", "Ta", "Ta", "O", "O", "O", "O", "O", "O", "Ga", "Ga", "Ga", "Ga", "O", "O", "O", "O", "O", "O", "Ga", "Ga", "Ga", "Ga", "O", "O", "O", "O", "O", "O", "Ga", "Ga", "Ga", "Ga", "O", "O", "O", "O", "O", "O", "Ga", "Ga", "Ga", "Ga", "O", "O", "O", "O", "O", "O", "Ga", "Ga", "Ga", "Ga", "O", "O", "O", "O", "O", "O", "Ga", "Ga", "Ga", "Ga", "O", "O", "O", "O", "O", "O", "Ga", "Ga", "Ga", "Ga", "O", "O", "O", "O", "O", "O", "Ga", "Ga", "Ga", "Ga", "O", "O", "O", "O", "O", "O", "Ta", "Ta", "Ta", "Ta", "Au", "Au", "Ta", "Ta", "Ta", "Ta", "Ta", "Ta", "Au", "Au", "Ta", "Ta", "Ta", "Ta"], "cartesian_positions_angstrom": [[2.412, 6.687, -13.821], [4.715, 1.428, -13.808], [5.054, 5.848, -12.937], [2.108, 2.258, -12.935], [5.014, 3.312, -11.816], [2.339, 4.84, -11.748], [0.448, 0.4, -11.399], [3.108, 0.437, -11.277], [3.794, 4.158, -10.472], [2.46, 6.417, -10.351], [0.25, 2.03, -10.272], [5.215, 6.858, -9.753], [2.891, 1.661, -9.694], [1.118, 4.37, -9.622], [1.488, 2.616, -8.838], [4.625, 4.612, -8.812], [1.681, 6.158, -8.652], [4.366, 1.151, -8.602], [0.9, 0.712, -8.0], [4.808, 2.923, -7.94], [3.233, 5.449, -7.822], [0.503, 5.446, -7.283], [2.148, 2.943, -7.067], [3.543, 0.704, -6.968], [1.645, 1.062, -6.25], [4.35, 6.203, -6.24], [1.968, 4.666, -6.22], [4.033, 2.599, -6.196], [3.869, 4.362, -5.498], [2.433, 6.534, -5.525], [5.509, 1.821, -5.274], [2.831, 1.83, -4.749], [1.195, 4.338, -4.523], [5.115, 6.552, -4.522], [1.357, 2.582, -3.738], [4.298, 1.05, -3.738], [4.627, 4.682, -3.738], [1.687, 6.214, -3.738], [0.873, 0.713, -2.982], [4.781, 2.919, -2.982], [3.157, 5.448, -2.76], [5.819, 5.448, -2.225], [3.536, 0.713, -2.003], [2.119, 2.919, -2.003], [4.349, 6.214, -1.246], [1.965, 4.682, -1.246], [1.635, 1.05, -1.246], [4.019, 2.582, -1.246], [3.865, 4.345, -0.489], [2.449, 6.551, -0.489], [5.49, 1.816, -0.267], [2.827, 1.816, 0.267], [1.203, 4.345, 0.489], [5.111, 6.551, 0.489], [1.357, 2.582, 1.246], [4.298, 1.05, 1.246], [4.627, 4.682, 1.246], [1.687, 6.214, 1.246], [0.873, 0.713, 2.003], [4.781, 2.919, 2.003], [3.157, 5.448, 2.225], [0.494, 5.448, 2.76], [3.536, 0.713, 2.982], [2.119, 2.919, 2.982], [4.349, 6.214, 3.738], [1.965, 4.682, 3.738], [1.635, 1.05, 3.738], [4.019, 2.582, 3.738], [3.862, 4.343, 4.522], [2.456, 6.558, 4.524], [5.486, 1.8, 4.749], [2.808, 1.811, 5.273], [1.22, 4.361, 5.525], [5.108, 6.534, 5.498], [4.284, 1.034, 6.195], [1.683, 6.231, 6.221], [4.628, 4.691, 6.238], [1.346, 2.569, 6.25], [4.774, 2.926, 6.969], [0.845, 0.69, 7.07], [3.152, 5.451, 7.283], [5.748, 5.447, 7.817], [3.509, 0.707, 7.937], [2.096, 2.923, 7.996], [3.949, 2.478, 8.604], [1.973, 4.736, 8.649], [4.354, 6.281, 8.81], [1.504, 1.011, 8.841], [2.535, 6.526, 9.628], [5.43, 1.977, 9.691], [3.767, 4.041, 9.753], [2.749, 1.608, 10.264], [1.195, 4.477, 10.347], [5.193, 6.748, 10.46], [5.212, 3.197, 11.274], [2.549, 3.237, 11.4], [1.317, 6.052, 11.741], [3.324, 0.33, 11.812], [0.886, 1.37, 12.927], [3.931, 5.054, 12.937], [3.601, 2.206, 13.808], [1.245, 4.211, 13.818], [5.417, 6.844, 14.588], [2.755, 6.837, 14.778], [0.974, 2.306, 15.658], [3.887, 4.122, 15.66], [1.253, 5.03, 16.579], [3.589, 1.398, 16.578], [0.881, 0.491, 17.492], [3.952, 5.936, 17.498], [5.098, 3.214, 18.379], [2.437, 3.218, 18.567]]}, "structure_relaxed_in_r2scan": {"lattice_angstrom": [[5.325, 0.0, 0.0], [0.659, 7.264, 0.0], [-1.061, -0.718, 33.171]], "species": ["Ta", "Ta", "Au", "Au", "Ta", "Ta", "Ta", "Ta", "O", "O", "O", "O", "O", "O", "Ga", "Ga", "Ga", "Ga", "O", "O", "O", "O", "O", "O", "Ga", "Ga", "Ga", "Ga", "O", "O", "O", "O", "O", "O", "Ga", "Ga", "Ga", "Ga", "O", "O", "O", "O", "O", "O", "Ga", "Ga", "Ga", "Ga", "O", "O", "O", "O", "O", "O", "Ga", "Ga", "Ga", "Ga", "O", "O", "O", "O", "O", "O", "Ga", "Ga", "Ga", "Ga", "O", "O", "O", "O", "O", "O", "Ga", "Ga", "Ga", "Ga", "O", "O", "O", "O", "O", "O", "Ga", "Ga", "Ga", "Ga", "O", "O", "O", "O", "O", "O", "Ta", "Ta", "Ta", "Ta", "Au", "Au", "Ta", "Ta", "Ta", "Ta", "Ta", "Ta", "Au", "Au", "Ta", "Ta", "Ta", "Ta"], "cartesian_positions_angstrom": [[2.358, 6.586, -13.83], [4.675, 1.392, -13.804], [4.989, 5.784, -12.931], [2.01, 2.158, -13.014], [5.029, 3.26, -11.741], [2.319, 4.786, -11.704], [0.408, 0.308, -11.4], [3.041, 0.419, -11.263], [3.769, 4.101, -10.422], [2.453, 6.378, -10.323], [0.19, 1.931, -10.191], [5.198, 6.76, -9.629], [2.856, 1.607, -9.662], [1.108, 4.312, -9.622], [1.464, 2.583, -8.822], [4.61, 4.645, -8.822], [1.639, 6.16, -8.645], [4.365, 1.146, -8.611], [0.89, 0.699, -7.943], [4.784, 2.936, -7.92], [3.195, 5.438, -7.774], [0.494, 5.427, -7.243], [2.136, 2.926, -7.03], [3.55, 0.709, -6.935], [1.649, 1.06, -6.239], [4.346, 6.199, -6.242], [1.968, 4.663, -6.228], [4.036, 2.598, -6.205], [3.863, 4.354, -5.467], [2.439, 6.539, -5.488], [5.507, 1.822, -5.239], [2.83, 1.829, -4.714], [1.201, 4.344, -4.499], [5.112, 6.548, -4.499], [1.357, 2.582, -3.738], [4.298, 1.05, -3.738], [4.627, 4.682, -3.738], [1.687, 6.214, -3.738], [0.873, 0.713, -2.982], [4.781, 2.919, -2.982], [3.157, 5.448, -2.76], [5.819, 5.448, -2.225], [3.536, 0.713, -2.003], [2.119, 2.919, -2.003], [4.349, 6.214, -1.246], [1.965, 4.682, -1.246], [1.635, 1.05, -1.246], [4.019, 2.582, -1.246], [3.865, 4.345, -0.489], [2.449, 6.551, -0.489], [5.49, 1.816, -0.267], [2.827, 1.816, 0.267], [1.203, 4.345, 0.489], [5.111, 6.551, 0.489], [1.357, 2.582, 1.246], [4.298, 1.05, 1.246], [4.627, 4.682, 1.246], [1.687, 6.214, 1.246], [0.873, 0.713, 2.003], [4.781, 2.919, 2.003], [3.157, 5.448, 2.225], [0.494, 5.448, 2.76], [3.536, 0.713, 2.982], [2.119, 2.919, 2.982], [4.349, 6.214, 3.738], [1.965, 4.682, 3.738], [1.635, 1.05, 3.738], [4.019, 2.582, 3.738], [3.864, 4.347, 4.499], [2.45, 6.551, 4.5], [5.486, 1.802, 4.715], [2.809, 1.809, 5.239], [1.211, 4.356, 5.487], [5.113, 6.54, 5.467], [4.281, 1.032, 6.204], [1.683, 6.23, 6.229], [4.63, 4.695, 6.242], [1.342, 2.571, 6.24], [4.765, 2.92, 6.934], [0.856, 0.704, 7.029], [3.157, 5.466, 7.244], [5.78, 5.456, 7.775], [3.529, 0.694, 7.919], [2.1, 2.932, 7.944], [3.949, 2.483, 8.61], [2.011, 4.734, 8.647], [4.365, 6.25, 8.82], [1.524, 1.045, 8.822], [2.541, 6.578, 9.621], [5.457, 2.02, 9.661], [3.773, 4.128, 9.632], [2.797, 1.694, 10.191], [1.193, 4.512, 10.324], [5.203, 6.79, 10.424], [5.268, 3.207, 11.263], [2.575, 3.316, 11.401], [1.325, 6.102, 11.707], [3.28, 0.365, 11.742], [0.969, 1.463, 13.012], [3.979, 5.104, 12.932], [3.629, 2.231, 13.804], [1.284, 4.299, 13.832], [5.464, 6.894, 14.601], [2.801, 6.887, 14.806], [1.011, 2.394, 15.703], [3.886, 4.165, 15.665], [1.288, 5.082, 16.586], [3.618, 1.452, 16.586], [0.902, 0.508, 17.468], [4.014, 6.002, 17.507], [5.101, 3.278, 18.365], [2.438, 3.276, 18.575]]}}], "notes_on_the_results": {"notes": ["in cell 1 the two interfaces together hold much more O than the semiconductor's formula gives, as the search could add and remove atoms; a real contact with less O to draw on could have another barrier", "at electron barriers under 0.27 eV the Fermi level is inside r²SCAN's own conduction band, whose electrons may hold the barrier up", "a negative interface energy may mean that the two crystals gain by reacting, or may come from where a free chemical potential was put in its range. The barrier is that of the arrangements found, and another search could give a different one", "the search could add or remove atoms at the chemical potentials given, as if from a reservoir, and the interface energy includes what that gained; had the two crystals been their only source, with pure elements left over, the same cells would give 0.14 J/m², or less if those elements reacted in turn"]}, "run_times": ["structure search with the learned potential PET-MAD (112 atoms): 608 s on 16 vCPUs (AMD EPYC).", "r²SCAN relaxation in our DFT code (112 atoms): 216 s on 16 vCPUs (AMD EPYC).", "r²SCAN single point in our DFT code (112 atoms): 384 s on 16 vCPUs (AMD EPYC)."]}